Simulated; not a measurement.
{"formula": "InSiAs", "space_group": "Imm2", "property": "band gap under pressure", "method": {"name": "r²SCAN+rVV10, from cells of slightly less and more volume with the shape and atoms relaxed, at 0 K", "program": "dft", "known_error": "In our tests of r²SCAN on nine mostly stiff crystals without moments, the gap's dE/d ln V was on average 1.0 eV from the measured one and its dE/dP 7 meV per GPa, though a soft crystal's error per GPa can be many times that."}, "caution": "The crystal's structure or ground state is in some doubt; see the notes after the results.", "values": {"gap_slope_with_pressure_meV_per_GPa": null, "gap_slope_with_log_volume_eV": null, "least_direct_gap_slope_with_log_volume_eV": -6.24, "hydrostatic_bulk_modulus_GPa": 68.5}, "structure": {"cell": {"a": 4.079, "b": 12.426, "c": 5.942}, "sites": [["In", "4d", 0, 0.1576, 0], ["Si", "2a", 0, 0, 0.2834], ["Si", "2b", 0, 0.5, 0.9952], ["As", "4d", 0, 0.3431, 0.2215]], "relaxed_in": "r²SCAN+rVV10", "starting_structure": "a calculated one from the Alexandria database"}, "ground_state": {"method": "r²SCAN+rVV10", "program": "dft", "energy_above_hull_meV_per_atom": 93, "band_gap_eV": 0.82, "magnetic_order": "none"}, "notes_on_the_results": {"notes": ["With 2% less and more volume (steps of 0.02 in ln V), and the shape and atoms relaxed, the pressure changes by +1.43 and −1.31 GPa, which is a bulk modulus of 68.5 GPa. Each 1% of volume changes a by 0.37%, b by 0.34% and c by 0.30%.", "The r²SCAN+rVV10 gap changes by +3 meV when squeezed and by −32 meV when stretched. Those make no single slope, as the bottom of the conduction bands moves to another k-point when stretched. The squeezed side alone gives a dE/d ln V of −0.16 eV and the stretched side −1.60, and neither counts as a result.", "The least direct gap changes by +119 meV when squeezed and by −130 meV when stretched, so its dE/d ln V is −6.24 eV and its dE/dP is 91.0 meV per GPa.", "The remaining notes are on the crystal's structure and ground state.", "At its size, the gap in r²SCAN+rVV10 is typically 20 to 40% too narrow, by our tests, and can be under half the real one."]}, "run_times": {"this_property": ["r²SCAN+rVV10 relaxation in a fixed cell, 6 runs (6 atoms, 243 k-points): from 8 s (1 step) to 12 s (4 steps) on 16 vCPUs (AMD EPYC), summing to 62 s.", "r²SCAN+rVV10 single point with band energies, 3 runs (6 atoms, 144 k-points): from 11 s (bands at 32 k-points) to 14 s (bands at 60 k-points) on 4 vCPUs (AMD EPYC), summing to 37 s.", "Together these used 19 vCPU-minutes."]}}